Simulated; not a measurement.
{"formula": "NdGdCu2O2S2", "space_group": "P4mm", "property": "relaxed structure and formation energy", "method": {"name": "r²SCAN", "program": "our DFT code", "known_error": "On compounds of trivalent lanthanides with 4f in the core in our tests, it missed measured volumes by 1.5% and five formation enthalpies by 0.1 eV per atom on average. Its competing phases and elements may have used any of our builds. Put on one zero, their energies agreed within 0.13 meV per atom in nine of ten, but about one magnetic run in fifty ended in another state."}, "notes": ["A learned potential took the relaxation's first steps, and DFT finished it. No distortion of lower symmetry was looked for, except any that an order of spins or orbitals brings, so the crystal may be unstable against one.", "The hull is built from a list of measured and predicted phases of these elements, in the same method. Most of those were relaxed by a learned potential and then loosely by DFT, which in a few left the potential's cell as it was.", "A label such as S1 counts that element's sites, in the structure's order.", "Our list of phases has no other structure of this formula, so none was compared.", "Nd is calculated as trivalent, with its 4f electrons held in the core, so their moment and levels are left out. Its PAW file is pslibrary's, regenerated with an added f projector that was set by agreement with VASP.", "Holding 4f in the core leaves false steps in formation energy from one lanthanide to the next. In our tests against measurement, and relative to La₂O₃, the sesquioxides in plain r²SCAN are bound too weakly by 0.4 eV for each Pr, 0.25 for Nd and 0.1 for Sm, and too strongly by up to 0.1 for Tb to Er and 0.2 for Tm. Gd's and Lu's, with 4f in the valence, are 0.15 and 0.2 too weak on that scale. The steps are smaller in alloys. The energy above the hull mostly cancels these steps. A frozen 4f shell overstates the lanthanides' contraction. In our r²SCAN tests against measured cells, insulators' volumes were typically 2% too large with Pr or Nd and 1 to 2% too small with Dy to Tm, against 0.5% too large with Y, La or Lu.", "Its gap is called direct or indirect in the zone of the magnetic cell, which is twice as large as the crystal's primitive cell and folds its bands.", "The gap in r²SCAN is usually too narrow, but the 4f levels that are left out, above all Pr's and Tb's, can really lie inside a wide gap, and make the real one narrower still.", "r²SCAN can choose the wrong magnetic order, or give one to a crystal that really has none."], "structure": {"cell": {"a": 3.886, "c": 8.416}, "sites": [["Nd", "1a", 0, 0, 0], ["Gd", "1b", 0.5, 0.5, 0.2866], ["Cu", "2c", 0.5, 0, 0.6418], ["O", "2c", 0.5, 0, 0.1505], ["S", "1a", 0, 0, 0.4781], ["S", "1b", 0.5, 0.5, 0.8123]], "relaxed_in": "r²SCAN", "before_relaxation": {"source": "a calculated one from the Open Quantum Materials Database", "space_group": "P4mm", "cell": {"a": 3.882, "c": 8.383}, "sites": [["Nd", "1a", 0, 0, 0], ["Gd", "1b", 0.5, 0.5, 0.286], ["Cu", "2c", 0.5, 0, 0.6441], ["O", "2c", 0.5, 0, 0.1505], ["S", "1a", 0, 0, 0.4773], ["S", "1b", 0.5, 0.5, 0.8143]]}}, "values": {"formation_energy_eV_per_atom": -2.194, "energy_above_hull_meV_per_atom": 14, "band_gap_eV": 2.03, "gap_is_direct": true, "least_direct_gap_eV": 2.03, "density_g_per_cm3": 6.86, "volume_Å3_per_atom": 15.88, "magnetic_order_without_the_4f_moments_of_Nd": "antiferromagnetic", "kind_of_order_is_decided_in_this_method": true, "net_moment_without_the_4f_moments_of_Nd_μB_per_formula_unit": 0.0, "dimensions_of_bonding": 3, "is_polar": true, "nearest_neighbours_Å": {"Gd–O": 2.26, "Nd–O": 2.32, "Cu–S": 2.38}, "neighbours": {"Nd": "4 O at 2.32 Å and 4 S at 3.17 Å", "Gd": "4 O at 2.26 Å and 4 S at 3.19 Å", "Cu": "4 S (2 at 2.38 and 2 at 2.42 Å) and 4 Cu at 2.75 Å [CuS₄ tetrahedron]", "O": "2 Gd at 2.26 Å and 2 Nd at 2.32 Å", "S1": "4 Cu at 2.38 Å and 4 Gd at 3.19 Å", "S2": "4 Cu at 2.42 Å and 4 Nd at 3.17 Å"}, "shortest_distances_of_other_pairs_Å": {"Gd–Cu": 3.56, "Nd–Cu": 3.59, "Nd–Gd": 3.66, "Nd–Nd": 3.89, "Gd–Gd": 3.89}, "lowest_mixture_of_other_formulas": [{"formula": "Cu3S2", "space_group": "P-42_1m", "share_of_atoms": 0.312, "formation_energy_eV_per_atom": -0.267, "structure_is_by_analogy": true}, {"formula": "Gd2O2S", "space_group": "P-3m1", "share_of_atoms": 0.312, "formation_energy_eV_per_atom": -3.422, "structure_is_from": "the Materials Project"}, {"formula": "Nd2O2S", "space_group": "P-3m1", "share_of_atoms": 0.312, "formation_energy_eV_per_atom": -3.376, "structure_is_from": "the Materials Project"}, {"formula": "Cu", "share_of_atoms": 0.062}], "energy_above_that_mixture_meV_per_atom": 14}, "notes_on_the_results": {"notes": ["Through its 4 O and 4 S, Nd shares faces with 4 Nd, edges with 4 Gd and 4 Cu, and corners with 4 Nd and 8 Cu. Through its 4 O and 4 S, Gd shares faces with 4 Gd, edges with 4 Nd and 4 Cu, and corners with 4 Gd and 8 Cu. Through its 4 S, Cu shares edges with 2 Nd, 2 Gd and 4 Cu, and corners with 4 Nd, 4 Gd and 4 Cu (Cu–S–Cu 107 to 109°).", "The formation energy is relative to double hcp Nd, ferromagnetic hcp Gd, fcc Cu, O₂ molecules and orthorhombic S₈."]}, "run_times": {"relaxation_and_ground_state": ["The learned potential PET-OMat, first guess at the structure, which DFT may not use (8 atoms): 6 s on 4 vCPUs (Intel Xeon).", "Our DFT code, r²SCAN single point, 11 runs (spin-polarised): from 19 s (8 atoms, 72 k-points) to 75 s (16 atoms, 150 k-points) on 4 vCPUs (Intel Xeon), summing to 6.7 min.", "Our DFT code, r²SCAN relaxation (8 atoms, 72 k-points, spin-polarised, 6 steps): 53 s on 4 vCPUs (Intel Xeon).", "Our DFT code, r²SCAN single point with band energies (16 atoms, 150 k-points, bands at 43 k-points, spin-polarised): 33 s on 16 vCPUs (Intel Xeon).", "Our DFT code, r²SCAN single point with band energies (16 atoms, 150 k-points, bands at 3 k-points, spin-polarised): 1.7 min on 4 vCPUs (Intel Xeon).", "Together these used 47 vCPU-minutes."]}}